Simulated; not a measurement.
{"formula": "Ac2SI2", "space_group": "R-3m", "property": "band gap", "method": {"name": "HSE06, without phonons or spin–orbit coupling, but for the values that name the coupling", "program": "dft", "known_error": "In our tests HSE06 closed several narrow gaps, of up to 0.3 eV, and an optical one of 0.75 eV. A zero can also be false where the real crystal has a lower symmetry."}, "notes": ["The calculation keeps the crystal's symmetry, so it could miss a gap that needs orbitals or charges to order, or atoms to pair."], "caution": "The crystal's structure or ground state is in some doubt; see the notes after the results.", "structure": {"cell": {"a": 4.428, "c": 32.747}, "sites": [["Ac", "6c", 0, 0, 0.3818], ["S", "3a", 0, 0, 0], ["I", "6c", 0, 0, 0.2179]], "relaxed_in": "r²SCAN+rVV10", "starting_structure": "a calculated one from the Alexandria database"}, "values": {"band_gap_eV": 0.0, "band_gap_with_spin_orbit_eV": 0.0}, "ground_state": {"method": "r²SCAN+rVV10", "program": "dft", "energy_above_hull_meV_per_atom": 0, "band_gap_eV": 0.0, "band_gap_with_spin_orbit_eV": 0.0, "magnetic_order": "none"}, "notes_on_the_results": {"notes": ["The valence and conduction bands overlap, by at least 0.31 eV.", "When HSE06 is made self-consistent with spin–orbit coupling, any gap is still under 0.05 eV.", "The remaining notes are on the crystal's structure and ground state.", "The crystal's relaxation moved far from the starting structure.", "The crystal's relaxation began in space group C2/m with 5 atoms in the primitive cell, and ended within 0.03 Å of the higher symmetry of space group R-3m."]}, "run_times": {"this_property": ["HSE06 single point with band energies (5 atoms, 100 k-points, bands at 8 k-points): 51 s on 16 vCPUs (Intel Xeon).", "HSE06+SOC single point with band energies (5 atoms, 100 k-points, bands at 2 k-points): 2.3 h on 32 vCPUs (Intel Xeon).", "Together these used 74 vCPU-hours."]}}